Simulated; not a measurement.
{"formula": "ZnInAsTe", "space_group": "R3m", "property": "core-level binding energy in X-ray photoemission", "of": {"line": "Te 3d5/2"}, "method": {"name": "HSE06 without the valence electrons' spin–orbit coupling, with a core electron taken out of one atom in a supercell of 48 atoms, and the valence electrons relaxed (ΔSCF)", "program": "dft", "known_error": "In our tests without moments, this calculation in HSE06 put 15 measured lines of elements past Ti too low by 0.4 to 2.8 eV, so only differences between one element's crystals should be set against measurements."}, "notes": ["The hole leaves the supercell charged. The DFT code adds 0.18 eV for its periodic images, with the electrons' permittivity of 10.0 to 10.3 that it gives in r²SCAN.", "Counted from the valence band's top, an energy tells as much of that top as of the atom's charge, and a spectrum that is counted from the Fermi level would lie higher.", "If the valence band's top is mainly of the p states of Te, spin–orbit coupling would raise it, and the energy with it, by tenths of an eV.", "The energies are the calculation's own, with no measured line to set their scale. In the supercell, the DFT code's search for a lower state of the electrons was off. Satellites, vibrations and surfaces are left out.", "The remaining notes are on the crystal's structure and ground state.", "Without spin–orbit coupling, a narrow gap in r²SCAN+rVV10 of a compound of Sb, Te, Hg or Tl can be too wide as well as too narrow.", "With spin–orbit coupling a gap in r²SCAN+rVV10 is usually too narrow, so it needn't be nearer the real one than the gap without."], "values": {"binding_energy_from_the_valence_band_top_eV": 569.26, "counted_from": "the valence band's top"}, "structure": {"cell": {"a": 4.303, "c": 21.095}, "sites": [["Zn", "3a", 0, 0, 0], ["In", "3a", 0, 0, 0.4875], ["As", "3a", 0, 0, 0.1149], ["Te", "3a", 0, 0, 0.6227]], "relaxed_in": "r²SCAN+rVV10", "starting_structure": "a calculated one, made by putting other elements into a structure from the Materials Project or the Crystallography Open Database and relaxing it with the learned potential PET-OMat"}, "ground_state": {"method": "r²SCAN+rVV10", "program": "dft", "energy_above_hull_meV_per_atom": 10, "magnetic_order": "none"}, "notes_on_the_results": {"notes": ["The same calculation in plain r²SCAN gives 572.18 eV. Part of that difference is the core's own, and alike in all of the element's crystals."]}, "run_times": {"this_property": ["HSE06 single point (4 atoms, 96 k-points): 12 s on 16 vCPUs (AMD EPYC).", "r²SCAN DFPT permittivity and Born charges with their ground state (4 atoms, 256 k-points, 256-point k-mesh for the density and further k-points of its own for the field's response): 95 s on 4 vCPUs (AMD EPYC).", "pydefect, image-charge correction: 2 s on 4 vCPUs (Intel Xeon).", "HSE06 ΔSCF core-level binding energy from a ground state and a spin-polarised core-hole run (48 atoms, 8 k-points): 67 min on 32 vCPUs (Intel Xeon).", "r²SCAN+rVV10 single point (4 atoms, 96 k-points): 11 s on 4 vCPUs (AMD EPYC).", "r²SCAN single point (4 atoms, 96 k-points): 9 s on 4 vCPUs (AMD EPYC).", "r²SCAN ΔSCF core-level binding energy from a ground state and a spin-polarised core-hole run (48 atoms, 8 k-points): 95 s on 16 vCPUs (AMD EPYC).", "Together these used 36 vCPU-hours."]}}